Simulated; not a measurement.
{"material": "amorphous SiO₂/largely crystalline HfO₂ with an oxide layer of 75% Sn and 25% Sr", "family": "dipole layers between amorphous silica and largely crystalline hafnia", "design": {"dopant": "Sr", "codopant": "Sn", "share": 75}, "added_cations_1e14_per_cm2": {"Sn": 5.44, "Sr": 1.81}, "method": "Learned potentials made this structure. NEP89 quenched the two films, and PET-MAD relaxed them, and then, with every mass set to 25 u, melted the middle of the stack at 5000 K, held it at 3200 K for 4.5 ps, cooled it to 1400 K in 9 ps and then to 100 K, and relaxed it. r²SCAN at 500 eV (PAW, Γ point, dipole correction) then relaxed it for up to 12 steps, towards 0.12 eV/Å. Atoms tagged 0 stayed where the potentials put them, and those tagged 2 moved as one body. The undoped stacks' and crystalline oxides' values were calculated beforehand in the DFT code, with the same PAW files. A threshold shift is the vacuum step of a blank, which is the same stack with a layer of HfO₂, less this stack's.", "check_against_measurements": "This method missed its check: for six elements, differences between mean shifts were 0.32 V off, where 0.25 was allowed and predicting no change gives 0.44. That supports a large change's direction, and not its size. The other quantities are unchecked. No measured shift was compared for Sn. Measured with Sr alone, in other stacks: the most negative of five caps of unknown dose (Kirsch et al., Applied Physics Letters, 2008), whose shifts were 0.25 to 0.6 V in size (Sivasubramani et al., VLSI Symposium 2007).", "limits": "There is no silicon channel, gate metal or fixed charge, and the layer was put at the interface by hand. The potentials have no explicit long-range electrostatics. PET-MAD's energies favour large dipoles more than r²SCAN's do, so it probably exaggerates differences between layers. The slab's free faces can set its gap. The melt's height is fixed by an assumed volume for each oxide, which the added thickness mostly repeats.", "note": "This is one small glass. Its step scatters from glass to glass by 0.6 to 1.2 V, depending on the layer, so only the mean of many is a prediction. A state's shares are as the DFT code divides it among the atoms, and another division would give other shares.", "zero_of_the_shifts": "The blank only adds HfO₂ to HfO₂, which should shift nothing, yet its vacuum step lies 0.26 ± 0.05 V from that of the stack with no layer, for an unknown cause. So the zero of these shifts is unsure by about that much, and those from the blank were mostly more negative than the measured ones.", "threshold_shift_of_all_cells_V": {"mean": -0.288, "standard_error": 0.073, "cells": 123, "mean_from_the_stack_with_no_layer": -0.022}, "r2SCAN": {"vacuum_step_hafnia_less_silica_eV": -0.587, "slab_gap_eV": 2.149, "highest_filled_state_shares": {"O": 0.95, "Si": 0.0, "Hf": 0.05, "Sn": 0.0, "Sr": 0.0}, "lowest_empty_state_shares": {"O": 0.58, "Si": 0.02, "Hf": 0.04, "Sn": 0.35, "Sr": 0.01}, "threshold_shift_V": -0.875, "largest_force_left_eV_per_angstrom": 0.085, "dopants": {"Sn": {"effective_coordination_number": 4.87, "oxygen_bond_angstrom": 2.031, "share_of_its_oxygens_on_Si": 0.4, "share_of_its_oxygens_on_Hf": 0.64}, "Sr": {"effective_coordination_number": 5.32, "oxygen_bond_angstrom": 2.627, "share_of_its_oxygens_on_Si": 0.45, "share_of_its_oxygens_on_Hf": 0.82}}, "Si_O_Si_bridges": 39, "oxygens_on_one_Si": 18, "O_O_bonds": 0}, "structure_from_the_learned_potentials": {"cell_angstrom": [10.5, 10.5, 29.0], "elements": "O Si O O O O O O O O O O O Si Si Si O O Si Si O O O O Si Si O Si Si O Si O Si O O O O Si O Si Si O O O Si O O O O O Si O O O O O O O Si O Si O Si O O Si Si Si Si O O O Hf O O Hf Hf O O O O O O O O O O O O Hf O O O Hf O Hf O O O O O O Hf O Hf O O Hf Hf Hf O O Hf O O O Hf Hf O O O O Hf O Hf Hf O Hf O Hf O Hf O O Hf Hf O O O Hf O O O Hf O Sn Sr Sn O Sn O O Sn O O O O O O O Sn O Sn O O Sr", "tags": "0110011100010000110011011111000110010011100000101001011000011110001100111112112222211121222111121121222111221121222211221121212211222112221112121111111111111111111111", "positions_angstrom": [[9.02, 7.674, 5.937], [10.098, 7.5, 11.178], [3.146, 6.832, 10.63], [6.569, 7.898, 8.547], [5.704, 0.952, 7.589], [1.52, 9.2, 17.948], [2.206, 6.986, 13.939], [2.243, 4.624, 9.486], [7.184, 9.766, 5.999], [5.627, 4.313, 5.371], [6.888, 3.154, 7.256], [1.285, 0.571, 12.743], [9.786, 10.264, 5.896], [10.114, 6.482, 6.275], [3.222, 9.884, 6.217], [6.782, 3.162, 5.627], [2.931, 9.123, 12.546], [3.009, 6.538, 18.676], [4.653, 4.762, 6.637], [9.652, 3.538, 5.911], [5.659, 6.094, 10.264], [0.65, 6.626, 10.3], [3.261, 10.345, 7.769], [5.92, 2.67, 9.609], [4.63, 6.938, 11.208], [2.068, 6.237, 9.609], [1.942, 10.06, 10.201], [1.593, 8.342, 16.627], [9.175, 4.836, 8.533], [6.327, 1.685, 5.137], [5.993, 0.391, 6.065], [7.114, 9.894, 10.209], [1.674, 9.77, 11.799], [0.166, 2.249, 5.77], [3.303, 5.57, 6.212], [9.686, 4.314, 9.927], [5.41, 5.811, 7.602], [2.508, 6.942, 6.629], [5.17, 8.468, 11.163], [5.26, 2.4, 11.047], [7.806, 8.749, 9.272], [2.224, 7.022, 8.222], [3.272, 8.268, 6.137], [9.987, 6.098, 7.867], [8.67, 9.215, 6.427], [1.891, 0.118, 5.596], [8.769, 7.893, 10.316], [4.352, 3.371, 7.473], [5.065, 0.777, 11.225], [10.084, 5.055, 5.465], [0.534, 0.724, 6.299], [6.926, 4.341, 14.269], [1.067, 7.062, 5.918], [2.636, 1.898, 9.227], [6.256, 3.018, 12.136], [8.748, 9.251, 8.049], [8.274, 3.358, 5.056], [9.363, 3.619, 7.495], [5.638, 2.512, 8.062], [3.85, 3.199, 11.07], [5.942, 9.891, 11.364], [1.162, 4.864, 13.094], [7.455, 3.188, 13.232], [4.597, 10.316, 5.497], [0.81, 0.624, 7.929], [6.348, 6.304, 8.802], [2.452, 3.156, 10.219], [4.346, 7.326, 19.205], [2.168, 0.381, 8.819], [7.698, 5.417, 8.797], [6.48, 9.852, 12.885], [1.23, 2.932, 11.232], [3.365, 8.636, 14.465], [5.298, 8.485, 15.114], [5.153, 8.419, 18.233], [2.014, 0.844, 23.512], [1.947, 2.815, 19.59], [7.166, 8.981, 20.275], [3.762, 7.243, 23.943], [3.762, 10.05, 23.884], [7.261, 10.052, 23.892], [7.264, 1.993, 23.942], [3.763, 4.8, 23.889], [3.673, 0.497, 19.478], [8.525, 8.354, 17.564], [9.095, 7.337, 14.919], [9.003, 4.847, 21.936], [1.07, 1.109, 19.448], [9.012, 7.568, 22.128], [9.012, 0.846, 23.514], [5.511, 10.095, 21.93], [0.313, 8.817, 11.82], [7.656, 1.705, 13.871], [5.517, 4.156, 19.504], [0.952, 2.031, 15.187], [2.013, 6.095, 23.516], [6.001, 2.174, 15.953], [3.018, 7.598, 16.331], [9.002, 10.096, 21.93], [1.556, 9.334, 15.297], [7.261, 4.802, 23.897], [5.512, 4.846, 21.935], [5.514, 0.845, 23.516], [1.743, 4.911, 15.553], [0.273, 6.31, 14.406], [4.55, 4.297, 17.63], [3.763, 1.991, 23.942], [0.264, 3.431, 22.416], [6.014, 4.394, 16.106], [6.56, 8.614, 16.746], [2.01, 4.842, 21.934], [9.136, 1.998, 16.847], [3.765, 8.68, 22.413], [2.014, 2.316, 22.124], [5.513, 7.568, 22.131], [2.01, 10.091, 21.929], [1.981, 9.911, 19.733], [9.061, 4.625, 19.794], [0.261, 10.05, 23.882], [0.264, 7.243, 23.942], [3.777, 3.418, 20.241], [1.752, 3.635, 17.802], [0.264, 8.68, 22.412], [9.702, 4.682, 17.859], [7.263, 3.436, 22.419], [8.907, 8.454, 19.562], [7.264, 7.244, 23.944], [3.764, 3.432, 22.416], [0.248, 3.645, 20.276], [0.149, 3.45, 16.468], [0.265, 1.991, 23.941], [9.012, 6.097, 23.519], [5.515, 2.318, 22.13], [6.675, 10.351, 17.889], [5.518, 10.344, 19.651], [5.514, 6.096, 23.52], [9.013, 2.32, 22.128], [0.262, 4.801, 23.887], [7.408, 10.013, 15.51], [8.997, 6.409, 16.849], [9.688, 4.888, 15.387], [2.013, 7.565, 22.126], [7.368, 3.794, 20.318], [7.262, 8.685, 22.416], [3.998, 0.358, 14.459], [2.462, 1.636, 13.977], [9.695, 0.246, 14.879], [3.136, 5.159, 13.78], [0.23, 8.806, 20.278], [6.084, 0.579, 14.496], [4.624, 6.3, 12.713], [8.818, 6.526, 19.319], [10.388, 4.336, 11.697], [3.782, 8.488, 20.258], [6.107, 1.792, 19.272], [8.882, 3.579, 12.638], [0.494, 7.127, 16.549], [3.592, 3.209, 13.785], [9.708, 6.439, 12.378], [4.389, 5.425, 15.366], [7.229, 1.807, 17.56], [7.027, 3.887, 17.803], [3.008, 5.469, 17.009], [5.402, 6.15, 19.548], [6.973, 6.379, 16.402], [6.972, 6.95, 13.753]]}, "structure_after_r2SCAN": {"cell_angstrom": [10.5, 10.5, 29.0], "elements": "O Si O O O O O O O O O O O Si Si Si O O Si Si O O O O Si Si O Si Si O Si O Si O O O O Si O Si Si O O O Si O O O O O Si O O O O O O O Si O Si O Si O O Si Si Si Si O O O Hf O O Hf Hf O O O O O O O O O O O O Hf O O O Hf O Hf O O O O O O Hf O Hf O O Hf Hf Hf O O Hf O O O Hf Hf O O O O Hf O Hf Hf O Hf O Hf O Hf O O Hf Hf O O O Hf O O O Hf O Sn Sr Sn O Sn O O Sn O O O O O O O Sn O Sn O O Sr", "tags": "0110011100010000110011011111000110010011100000101001011000011110001100111112112222211121222111121121222111221121222211221121212211222112221112121111111111111111111111", "positions_angstrom": [[9.02, 7.674, 5.937], [10.118, 7.507, 11.173], [3.191, 6.904, 10.594], [6.569, 7.898, 8.547], [5.704, 0.952, 7.589], [1.612, 9.221, 17.882], [2.228, 6.942, 13.884], [2.288, 4.643, 9.515], [7.184, 9.766, 5.999], [5.627, 4.313, 5.371], [6.888, 3.154, 7.256], [1.342, 0.577, 12.719], [9.786, 10.264, 5.896], [10.114, 6.482, 6.275], [3.222, 9.884, 6.217], [6.782, 3.162, 5.627], [2.963, 9.105, 12.514], [2.992, 6.57, 18.642], [4.653, 4.762, 6.637], [9.652, 3.538, 5.911], [5.668, 6.066, 10.259], [0.681, 6.635, 10.309], [3.261, 10.345, 7.769], [5.902, 2.67, 9.619], [4.653, 6.892, 11.23], [2.097, 6.254, 9.621], [1.949, 10.05, 10.188], [1.652, 8.329, 16.584], [9.175, 4.836, 8.533], [6.327, 1.685, 5.137], [5.993, 0.391, 6.065], [7.104, 9.885, 10.194], [1.698, 9.765, 11.79], [0.166, 2.249, 5.77], [3.303, 5.57, 6.212], [9.737, 4.334, 9.903], [5.41, 5.811, 7.602], [2.508, 6.942, 6.629], [5.301, 8.385, 11.319], [5.206, 2.312, 11.028], [7.811, 8.745, 9.273], [2.224, 7.022, 8.222], [3.272, 8.268, 6.137], [9.987, 6.098, 7.867], [8.67, 9.215, 6.427], [1.891, 0.118, 5.596], [8.782, 7.894, 10.311], [4.352, 3.371, 7.473], [4.956, 0.688, 11.071], [10.084, 5.055, 5.465], [0.534, 0.724, 6.299], [6.871, 4.351, 14.202], [1.067, 7.062, 5.918], [2.628, 1.904, 9.21], [6.175, 2.772, 12.222], [8.748, 9.251, 8.049], [8.274, 3.358, 5.056], [9.363, 3.619, 7.495], [5.638, 2.512, 8.062], [3.825, 3.153, 11.085], [5.935, 9.896, 11.348], [1.13, 4.822, 13.102], [7.428, 3.17, 13.218], [4.597, 10.316, 5.497], [0.81, 0.624, 7.929], [6.348, 6.304, 8.802], [2.435, 3.151, 10.219], [4.331, 7.377, 19.131], [2.168, 0.381, 8.819], [7.698, 5.417, 8.797], [6.502, 10.052, 12.842], [1.186, 2.926, 11.19], [3.424, 8.571, 14.412], [5.341, 8.364, 15.027], [5.112, 8.463, 18.139], [2.022, 0.91, 23.447], [1.977, 2.803, 19.578], [7.158, 9.037, 20.196], [3.771, 7.309, 23.878], [3.771, 10.116, 23.819], [7.27, 10.118, 23.827], [7.273, 2.059, 23.877], [3.772, 4.866, 23.824], [3.647, 0.605, 19.489], [8.522, 8.405, 17.523], [9.123, 7.376, 14.895], [9.012, 4.913, 21.871], [1.036, 1.131, 19.331], [9.02, 7.634, 22.063], [9.021, 0.912, 23.449], [5.52, 10.161, 21.865], [0.332, 8.82, 11.816], [7.772, 1.774, 13.972], [5.525, 4.226, 19.495], [0.959, 1.985, 15.234], [2.022, 6.161, 23.451], [5.996, 2.216, 15.943], [3.05, 7.546, 16.281], [9.01, 10.162, 21.865], [1.614, 9.307, 15.244], [7.269, 4.869, 23.832], [5.52, 4.913, 21.87], [5.523, 0.911, 23.45], [1.72, 4.916, 15.554], [0.283, 6.323, 14.394], [4.583, 4.328, 17.627], [3.771, 2.057, 23.877], [0.272, 3.497, 22.351], [6.029, 4.418, 16.084], [6.556, 8.62, 16.694], [2.019, 4.908, 21.868], [9.138, 2.01, 16.866], [3.773, 8.746, 22.348], [2.022, 2.382, 22.059], [5.522, 7.634, 22.065], [2.019, 10.157, 21.864], [1.97, 9.961, 19.676], [9.091, 4.653, 19.753], [0.269, 10.116, 23.816], [0.272, 7.309, 23.877], [3.793, 3.488, 20.193], [1.793, 3.662, 17.786], [0.272, 8.746, 22.347], [9.74, 4.705, 17.819], [7.272, 3.502, 22.354], [8.902, 8.483, 19.529], [7.273, 7.31, 23.879], [3.772, 3.498, 22.351], [0.27, 3.66, 20.215], [0.159, 3.471, 16.459], [0.273, 2.057, 23.876], [9.02, 6.163, 23.454], [5.524, 2.384, 22.065], [6.609, 10.402, 17.804], [5.486, 10.389, 19.603], [5.522, 6.162, 23.455], [9.022, 2.386, 22.063], [0.27, 4.867, 23.822], [7.375, 10.003, 15.45], [9.019, 6.44, 16.849], [9.685, 4.9, 15.356], [2.021, 7.631, 22.061], [7.388, 3.844, 20.263], [7.271, 8.751, 22.351], [4.045, 0.316, 14.498], [2.471, 1.543, 14.056], [9.701, 0.173, 15.03], [3.108, 5.088, 13.786], [0.231, 8.864, 20.205], [6.126, 0.682, 14.48], [4.601, 6.183, 12.694], [8.861, 6.554, 19.235], [10.371, 4.329, 11.692], [3.797, 8.553, 20.184], [6.124, 1.813, 19.265], [8.742, 3.657, 12.468], [0.512, 7.15, 16.53], [3.538, 3.143, 13.796], [9.718, 6.445, 12.365], [4.361, 5.353, 15.359], [7.231, 1.846, 17.562], [7.053, 3.914, 17.767], [3.004, 5.43, 17.017], [5.411, 6.227, 19.483], [7.007, 6.382, 16.36], [7.028, 6.907, 13.699]]}, "run_times": ["melt and quench of 2 cells with the learned potential PET-MAD, 64 runs (166 atoms): 2,169 to 5,450 s each on 4 vCPUs (AMD EPYC, Intel Xeon).", "r²SCAN relaxation, 127 runs (166 atoms): 110 to 1,096 s each on 16 vCPUs (AMD EPYC, Intel Xeon).", "HSE06 single point, 4 runs (166 atoms): 696 to 1,161 s each on 16 vCPUs (Intel Xeon)."]}